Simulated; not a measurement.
{"molecule": "SbCl2I", "what": "The cross section and rate for the ionisation of dichloroiodoantimony by electrons, with its polarisability, in the gas", "formula": "Cl2ISb", "about": "Each species is calculated as one molecule in vacuum, in its lowest form found. Molecules are chosen to fill series, and some have never been made.", "series": ["The ions of MCl2I, in the gas", "The ions of SbCl2X, in the gas", "The ions of SbCl₃₋ₙIₙ, in the gas"], "method": {"structure": "The lowest form found of the neutral, a singlet, from starts that the learned potential OrbMol-v2 proposed. It was relaxed in ωB97X-D3(BJ), in PySCF.", "cross_section": "The binary-encounter-Bethe (BEB) model of Kim and Rudd (Phys. Rev. A 50, 3954), a formula with no fitted constant, on the binding and kinetic energies of Hartree–Fock orbitals from PySCF 2.15.1. Those are in def2-TZVP. The level with the largest share (86%) of the orbital that ωB97X-D3(BJ)'s ion lacks is moved to ωB97M-V's vertical ionisation energy, as is any that lies above that, and the others keep Hartree–Fock's energies, which are often too deep. The rates depend strongly on those levels, so they're rougher than the peak. It's the total over all the ions that a collision gives, but leaves out excitation followed by autoionisation. Orbitals of like energies are listed together. Atoms beyond Ne have that basis uncontracted, and SBKJC core potentials, after Huo and Kim (Chem. Phys. Lett. 319, 576). Ionisation from those cores is left out.", "on_G₀W₀'s_levels": "The same sum, on ωB97X-D3(BJ)'s orbitals in that basis, with their binding energies from PySCF's G₀W₀ (density-fitted, by analytic continuation), and with no level moved. Each estimates a band of the photoelectron spectrum, without spin–orbit coupling, though beyond about 20 eV a real band often breaks up into satellites. Levels that DFT puts deeper than 40 eV only keep DFT's energies, and are marked so. A level's make-up is Löwdin's, in the free atoms' orbitals.", "dipole_and_polarisability": "ωB97M-V without its VV10 term, in PySCF, with all electrons in x2c-TZVPPall and diffuse functions. The polarisability is the electronic part alone, from the dipole in small static fields."}, "checks_against_measurements": ["On 13 measured peak cross sections of main-group molecules (etchants, CO2 and halides of Si, Ga, Ge and Sn), BEB on Hartree–Fock's levels is off by a mean of 1.54 Å² (20.6%), and it misses the limits that were set beforehand (20% in values, 50% in their differences, and 85% of those with the right sign). Its mean signed error is -9.8%, and its largest is 3.71 Å². Its differences between related molecules are 38% off, and 10 of the 11 that are clearly not zero have the right sign. On those 13, BEB on G₀W₀'s levels is off by 22.7%, and misses the limits too. On 7 more (alcohols, oxides of nitrogen and C2H2), which are too few to judge, the two are off by 12.5% and 20.6%, or 16.1% and 19.5% with a rough value for SiMe4.", "The rates, and the cross sections away from the peak, aren't checked.", "On 240 measured photoelectron bands up to 20 eV, of 50 small closed-shell molecules with no metal (matched in order), G₀W₀ is off by a mean of 0.24 eV (1.6%) and at most 1.0 eV, which passes the limit of 3% that was set beforehand. On 58 measured first bands of closed shells, many with heavy atoms, G₀W₀ is off by a mean of 0.15 eV (1.3%) and at most 0.5 eV, which passes the limit of 3% that was set beforehand. Radicals' aren't checked.", "On 16 measured polarisabilities (of hydrides, halides, three metallocenes and OsO4), ωB97M-V is off by a mean of 0.31 Å³ (3.6%), which passes the limit of 6% that was set beforehand, as do its trends. It had no case like this one, so this counts as unchecked."], "vertical_ionisation_energy_eV": {"ωB97M-V": 9.75, "PBE0-D3(BJ)": 9.63, "r²SCAN-D4": 9.55, "B2GP-PLYP-D3(BJ)": 9.73, "CCSD(T)": 9.74}, "Hartree–Fock_orbitals_[binding_eV,kinetic_eV,electrons]": [[10.2, 15.4, 2, "moved to the ionisation energy"], [10.8, 14.8, 4], [12.5, 24.2, 2], [12.7, 20.2, 2], [13.0, 22.4, 2], [13.9, 18.6, 2], [14.2, 17.7, 2], [14.8, 20.3, 2], [19.7, 13.0, 2], [25.0, 9.8, 2], [29.5, 14.6, 2], [30.3, 12.8, 2]], "BEB_cross_section_Å²": {"10 eV": 0.0505, "12 eV": 0.874, "15 eV": 3.11, "20 eV": 7.08, "30 eV": 11.8, "50 eV": 14.9, "70 eV": 15.1, "100 eV": 14.1, "200 eV": 10.5, "500 eV": 5.82, "1000 eV": 3.45}, "its_peak": {"eV": 61, "Å²": 15.2}, "BEB_rate_coefficient_for_Maxwellian_electrons_m³_per_s": {"kT = 2 eV": {"value": 4.9e-16, "with_the_methods'_highest_and_lowest_ionisation_energies": [4.9e-16, 5.2e-16]}, "kT = 3 eV": {"value": 4e-15, "with_the_methods'_highest_and_lowest_ionisation_energies": [4e-15, 4.1e-15]}, "kT = 5 eV": {"value": 2.5e-14, "with_the_methods'_highest_and_lowest_ionisation_energies": [2.5e-14, 2.6e-14]}, "kT = 10 eV": {"value": 1.2e-13, "with_the_methods'_highest_and_lowest_ionisation_energies": [1.2e-13, 1.2e-13]}}, "on_G₀W₀'s_levels": {"G₀W₀_levels_[binding_eV,kinetic_eV,electrons,make-up]": [[10.0, 16.1, 2, "52% I 5p, 20% Cl 3p"], [10.2, 14.8, 2, "89% I 5p"], [10.4, 16.6, 2, "63% I 5p, 26% Cl 3p"], [11.7, 24.4, 2, "99% Cl 3p"], [12.0, 21.6, 4, "86% Cl 3p"], [13.0, 17.5, 2, "67% Cl 3p, 21% Sb 5p"], [13.4, 16.9, 2, "51% Cl 3p, 21% I 5p"], [13.9, 20.1, 2, "75% Cl 3p"], [18.0, 13.0, 2, "47% Sb 5s, 23% Cl 3p"], [21.8, 10.2, 2, "79% I 5s"], [25.0, 14.8, 2, "91% Cl 3s"], [25.7, 12.4, 2, "77% Cl 3s"]], "BEB_cross_section_Å²": {"10 eV": 0.00657, "12 eV": 1.02, "15 eV": 3.89, "20 eV": 8.21, "30 eV": 13.4, "50 eV": 16.6, "70 eV": 16.6, "100 eV": 15.4, "200 eV": 11.4, "500 eV": 6.29, "1000 eV": 3.72}, "its_peak": {"eV": 59, "Å²": 16.8}, "BEB_rate_coefficient_for_Maxwellian_electrons_m³_per_s": {"kT = 2 eV": 5.9e-16, "kT = 3 eV": 4.8e-15, "kT = 5 eV": 2.9e-14, "kT = 10 eV": 1.4e-13}, "agreement": "Its first level, at 9.96 eV, is within 1% of ωB97M-V's vertical ionisation energy without its spin–orbit shift. Its peak is 11% above that on Hartree–Fock's levels, and its rate at kT = 3 eV is 20% above theirs."}, "in_ωB97M-V": {"dipole_moment_D": 2.21, "mean_polarisability_Å³": 15.7}, "atoms_in_ωB97X-D3(BJ)_Å": "Sb 0.000 0.000 0.000; Cl 1.936 -1.113 -0.645; Cl 0.992 2.057 0.434; I -0.096 -0.871 2.505", "run_times": ["ωB97X-D3(BJ) relaxations of a neutral species, with its vibrations, and its single points in four functionals and with spin–orbit coupling, and its ions at that structure, its Hartree–Fock orbitals and its dipole in small fields, in PySCF (4 atoms): 303 s on 8 vCPUs (AMD EPYC).", "ωB97X-D3(BJ) single points of a neutral and its cation, with the neutral's Hartree–Fock orbitals and G0W0 levels, in PySCF (4 atoms): 71 s on 4 vCPUs (Intel Xeon)."]}